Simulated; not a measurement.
{"formula": "MoTe2", "space_group": "R3m", "property": "lattice thermal conductivity", "of": {"temperature_K": 600}, "method": {"name": "the phonons' Boltzmann equation with three-phonon, four-phonon and isotope scattering, and wave-like tunnelling between branches, on forces from r²SCAN+rVV10", "program": "The DFT code, phono3py 4.13 and FourPhonon 1.3, with our own scripts for the force constants", "known_error": "In our test of r²SCAN+rVV10 near 300 K on 14 crystals of layers or chains, and none of molecules, it was typically a factor of 1.4 from the measured value, and mostly too high."}, "notes": ["The conductivity is a mean over directions, for the perfect lattice as it is at 0 K, whether or not that survives to this temperature.", "The force constants were fitted to the forces in 128 randomly displaced supercells, with Born charges found by perturbation theory with r²SCAN.", "Across weak bonds the value is the least sure: in three layered crystals, other random supercells moved it by 11 to 24%, and the ratio of the best direction to the worst by up to 37%.", "The strongest bonds set the cubic forces' share, which says little of a loosely held atom.", "The carriers' medians are weighted by the heat that each mode carries, and that of the free path needn't be the product of the other two. These medians follow whichever modes still carry the heat, so more scattering can raise them.", "The carriers' speed along a direction is only its part that way, and the figures that name no direction are of the mean.", "Branches are counted from the lowest at each wavevector.", "The phonons' mesh has 4,761 wavevectors, and a listed mode's share of the heat is that of all its equivalent wavevectors together. The modes nearest Γ also stand for the longer waves that the mesh misses, so their shares, and those of the lowest frequencies, depend on the mesh.", "The grains' walls are taken to scatter every phonon. The values by axis within one grain have the bulk crystal's tunnelling.", "An element's sites are numbered in the order in which the structure lists them.", "Wavevectors q are in the reciprocal axes of the conventional cell.", "The values leave out spin–orbit coupling.", "The remaining notes are on the crystal's structure and ground state.", "Without spin–orbit coupling, a narrow gap in r²SCAN+rVV10 of a compound of Sb, Te, Hg or Tl can be too wide as well as too narrow."], "values": {"conductivity_W_per_m_K": 8.9, "conductivity_by_axis_W_per_m_K": {"a": 13, "b": 13, "c": 0.99}, "isotopically_pure_conductivity_W_per_m_K": 9.1, "conductivity_in_100_nm_grains_W_per_m_K": 5.5, "conductivity_by_axis_within_one_100_nm_grain_W_per_m_K": {"a": 8.0, "b": 8.0, "c": 0.53}, "frequency_below_which_heat_is_carried_in_100_nm_grains_cm-1": {"50%": 62, "90%": 101}, "percent_of_heat_by_the_lowest_three_branches_in_100_nm_grains": 93, "lattice_thermal_diffusivity_mm2_per_s": 5.6, "isochoric_heat_capacity_MJ_per_m3_K": 1.58, "heat_carriers": {"median_free_path_nm": 45, "median_speed_km_per_s": 2.3, "median_lifetime_ps": 17, "percent_of_heat_capacity_that_carries_half_the_heat": 3.5}, "heat_carriers_along_the_best_direction": {"median_speed_km_per_s": 2.0, "median_lifetime_ps": 17, "percent_of_heat_capacity_that_carries_half_the_heat": 2.3}, "heat_carriers_along_the_worst_direction": {"median_speed_km_per_s": 0.88, "median_lifetime_ps": 51, "percent_of_heat_capacity_that_carries_half_the_heat": 0.2}, "frequency_below_which_heat_is_carried_cm-1": {"50%": 52, "90%": 94}, "percent_of_heat_by_frequency_cm-1": {"0 to 20": 9, "20 to 40": 24, "40 to 60": 27, "60 to 80": 22, "80 to 100": 10, "100 to 120": 3, "over 120": 5}, "percent_of_heat_by_branch": {"1": 28, "2": 32, "3": 35, "4": 1, "5": 2, "6": 1, "7 to 9": 1}, "modes_that_carry_the_most_heat": [{"branch": 3, "at": "q = (1/23, 0, 0)", "equivalent_wavevectors": 6, "frequency_cm-1": 20, "speed_km_per_s": 4.1, "lifetime_ps": 100, "percent_of_heat": 2.5}, {"branch": 3, "at": "q = (1/23, 1/23, 1/3)", "equivalent_wavevectors": 12, "frequency_cm-1": 34, "speed_km_per_s": 3.8, "lifetime_ps": 61, "percent_of_heat": 2.0}, {"branch": 3, "at": "q = (0, 1/23, 1/3)", "equivalent_wavevectors": 6, "frequency_cm-1": 21, "speed_km_per_s": 3.7, "lifetime_ps": 91, "percent_of_heat": 1.7}, {"branch": 2, "at": "q = (1/23, 0, 0)", "equivalent_wavevectors": 6, "frequency_cm-1": 12, "speed_km_per_s": 2.5, "lifetime_ps": 170, "percent_of_heat": 1.5}, {"branch": 3, "at": "q = (1/23, 1/23, 0)", "equivalent_wavevectors": 6, "frequency_cm-1": 33, "speed_km_per_s": 3.9, "lifetime_ps": 77, "percent_of_heat": 1.4}, {"branch": 3, "at": "q = (1/23, 0, 1/3)", "equivalent_wavevectors": 6, "frequency_cm-1": 22, "speed_km_per_s": 3.8, "lifetime_ps": 60, "percent_of_heat": 1.2}, {"branch": 3, "at": "q = (1/23, 1/23, 2/3)", "equivalent_wavevectors": 12, "frequency_cm-1": 37, "speed_km_per_s": 3.4, "lifetime_ps": 36, "percent_of_heat": 0.9}, {"branch": 2, "at": "q = (1/23, 0, 1/3)", "equivalent_wavevectors": 6, "frequency_cm-1": 13, "speed_km_per_s": 2.1, "lifetime_ps": 130, "percent_of_heat": 0.8}], "heat_capacity_weighted_anharmonic_linewidth_percent_of_frequency": 0.89, "cubic_forces_at_classical_thermal_displacements_percent_of_harmonic": 19, "four_phonon_percent_of_heat_carrying_phonons_scattering": 6, "tunnelling_percent_of_conductivity": 0}, "structure": {"cell": {"a": 3.546, "c": 21.336}, "sites": [["Mo", "3a", 0, 0, 0], ["Te", "3a", 0, 0, 0.2494], ["Te", "3a", 0, 0, 0.4174]], "relaxed_in": "r²SCAN+rVV10", "starting_structure": "a calculated one from the Alexandria database"}, "ground_state": {"method": "r²SCAN+rVV10", "program": "dft", "energy_above_hull_meV_per_atom": 0, "magnetic_order": "none"}, "notes_on_the_results": {"notes": ["The conductivity would be 8% higher without four-phonon scattering, and 14% lower in the relaxation-time approximation.", "Our own correction for the longest sound waves, which phono3py's mesh samples poorly, gives 5% of the conductivity.", "By the fitted force constants, the lowest optical mode at Γ is 120 cm⁻¹, moving the atoms mostly perpendicular to c, with 100% of its kinetic energy on Te (50% on Te2 and 50% on Te1); and the lowest mode of the waves that double the cell, at q = (0, 0, 3/2), is 21 cm⁻¹, moving the atoms mostly perpendicular to c, with 73% of its kinetic energy on Te (36% on Te1 and 36% on Te2) and 27% on Mo. Under 40 cm⁻¹ the fit can be off by tens of cm⁻¹, and can hide a weak instability.", "A separate calculation of its harmonic spectrum, by frozen waves, found no imaginary mode at its own wavevectors."]}, "run_times": {"this_property": ["Drawing of randomly displaced supercells: 1 s on 4 vCPUs (AMD EPYC).", "r²SCAN+rVV10 single point, 74 runs: from 10 s (21 atoms, 2×2×2 k-mesh) to 33 s (24 atoms, 12 k-points) on 4 vCPUs (AMD EPYC), summing to 25 min.", "r²SCAN+rVV10 single point, 58 runs: from 8 s (30 atoms, 2×2×2 k-mesh) to 32 s (30 atoms, 3×3×3 k-mesh) on 16 vCPUs, summing to 13 min.", "r²SCAN DFPT permittivity and Born charges with their ground state (3 atoms, 338 k-points, further k-points of its own for the field's response): 20 s on 4 vCPUs (AMD EPYC).", "phono3py and FourPhonon, phonon Boltzmann transport with three-phonon scattering and randomly sampled four-phonon processes, after a fit of force constants to given forces (3 atoms, 4,761 three-phonon q-points): 2.5 min on 16 vCPUs (AMD EPYC).", "Together these used 5.8 vCPU-hours."]}}